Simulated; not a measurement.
{"formula": "Ti3Co2Pd", "space_group": "P4/mmm", "property": "optical response and colour of a metal", "method": {"name": "r²SCAN", "program": "dft", "known_error": "In our tests on 21 metals, its reflectance near 633 nm missed the measured one by 4 percentage points in the median, but by 19 to 28 in copper, TiN and AuAl₂, and in an earlier test by 38 in VN."}, "notes": ["The spectrum is that of independent particles, without local fields or spin–orbit coupling. The free electrons' damping isn't calculated, but taken as 0.1 eV. The transitions between bands are smeared by 0.1 eV, and their lifetimes, which would smooth peaks and dips, are left out.", "A reflectance is a flat surface's at normal incidence, and the colour is that of its mirror reflection in daylight. They and ε are means over polarisations. The film is free-standing and has that mean ε, and the sunlight is AM1.5G. The sphere is far smaller than the wavelength, and a value for a range is a mean over photon energy. The dip is the lowest clear local minimum from 390 to 750 nm, and its place is only rough.", "These are the figures of the magnetic order that is given, and can change much with that order. The plasma energy and colour can be far off if the moments are false.", "The lowest plasmon is taken as the first energy at which ε₁ rises through zero with an ε₂ under 2, or under 5 if that zero is sharp. The strongest peak of energy loss can lie far higher. Over 8 eV ε₁ often grazes zero, so the plasmon can be many eV wide, and another zero could have counted. Its energy hasn't been tested against measurement.", "The remaining notes are on the crystal's structure and ground state.", "r²SCAN puts the magnetic metals Cr, Fe and Co too low in energy beside many of their compounds, so one that has been made can seem unstable, most of all where that element is among its competing phases.", "r²SCAN can give a metal moments that are too large, or that the real one lacks, and can choose the wrong order."], "values": {"unscreened_plasma_energy_of_free_electrons_eV": 3.35, "least_unscreened_plasma_energy_over_polarisations_eV": 1.08, "polarisation_of_plasmon_and_onset": "across c", "lowest_plasmon_eV": 14.31, "interband_onset_eV": null, "reflectance_percent": {"450 nm": 50, "550 nm": 44, "633 nm": 46, "650 nm": 46}, "permittivity_at_633_nm": {"ε1": 4.9, "ε2": 16}, "dip_in_reflectance": {"wavelength_nm": 550, "reflectance_percent": 44}, "interband_ε2": {"0.5 eV": 81, "0.75 eV": 71, "1 eV": 32, "1.25 eV": 19, "1.5 eV": 17, "2 eV": 15, "3 eV": 21, "5 eV": 11}, "colour_CIELAB": {"L*": 73, "a*": 3, "b*": -5, "C*": 6}, "sunlight_absorbed_by_an_opaque_piece_percent": 44, "daylight_through_a_10_nm_film_percent": 28, "width_of_hyperbolic_range_eV": 0.0, "absorption_of_a_small_sphere_in_water_um2_per_um3": {"400 to 700 nm": 11, "700 to 1350 nm": 6.7}, "mean_interband_ε2_from_800_to_2500_nm": 42}, "structure": {"cell": {"a": 2.953, "c": 9.68}, "sites": [["Ti", "1a", 0, 0, 0], ["Ti", "2g", 0, 0, 0.3128], ["Co", "2h", 0.5, 0.5, 0.1539], ["Pd", "1d", 0.5, 0.5, 0.5]], "relaxed_in": "r²SCAN", "starting_structure": "a calculated one from the Alexandria database"}, "ground_state": {"method": "r²SCAN", "program": "dft", "energy_above_hull_meV_per_atom": 32, "magnetic_order": "antiferromagnetic"}, "notes_on_the_results": {"notes": ["The free electrons' plasma energy is 3.35 eV (4.0 across c and 1.1 along c). The plasmon is given for light polarised across c, where the crystal conducts best. That polarisation's ε₁ first rises through zero at 1.43 eV, but with an ε₂ of 16 that is too damped to count as a plasmon. The lowest zero that is sharp, or has little loss, is the plasmon at 14.31 eV.", "Up to 8 eV, the mean ε₂ of the transitions between bands has a local peak of 22 at 3.2 eV. For light polarised across c, the ε₂ of the transitions between bands is already over 1 at 0.3 eV, the lowest energy that is looked at, so no onset is given. A clear window, in which it stays under 1 just above the plasmon, is looked for only where the plasmon lies under 5 eV.", "The absorption of a small sphere of it in water has no strong, clear peak between 0.5 and 5 eV, but rises to 47 μm² per μm³ by 5 eV. The sphere's plasmon needs ε₁ near −3.5 and a small ε₂.", "From 3.35 eV to 3.91 eV, ε₁ is negative for one polarisation and positive for another, and that is the widest of several such stretches. But to count as hyperbolic it has to be larger in size than ε₂ in both, and no such range is 0.05 eV wide. Within that stretch it comes nearest at 3.72 eV, where ε is −1.6 + 17i across c and 1.0 + 17i along c."]}, "run_times": {"this_property": ["r²SCAN single point with independent-particle optics (12 atoms, 576 k-points, 288-point k-mesh for the optics, 204 bands, k·p interpolation between the k-points, spin-polarised): 97 s on 16 vCPUs (AMD EPYC)."]}}